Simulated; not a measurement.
{"formula": "CuGaTe2", "space_group": "I-42d", "property": "point defect", "of": {"defect": "F on Te's site"}, "method": {"name": "HSE06 supercell at one k-point, with the atoms held where r²SCAN+rVV10 left them after a search in PBEsol, and corrected for its size", "program": "VASP 6.6.1, with our DFT code for the band gap and the permittivities, and pydefect 0.10.1 for the correction", "known_error": "Twenty donors' levels were 0.13 eV from measured ones on average, but the eight deeper than 0.1 eV were 0.3 off and the worst 1.2."}, "notes": ["Charges from +1 to −3 were calculated, in a supercell of 48 atoms whose images lie 11.2 Å apart. There, at one mean-value k-point, away from Γ, VASP relaxed 18 defect structures with PBEsol, and then, with r²SCAN+rVV10, the best at each charge that the defect held. A relaxation stops, often at its first step in the second functional, once it is predicted to gain under 4 meV more in the first or 8 meV in the second, and that gain is counted. One that runs out of steps may have up to 50 meV left. The size correction (after Kumagai and Oba) uses a static permittivity of 13.0 to 13.7 by axis.", "Only the nearest neighbours are listed, so longer bonds may be left out.", "The remaining notes are on the crystal's structure and ground state.", "r²SCAN+rVV10 puts Cu's and Ag's filled d levels too high, so such a compound's gap is typically 0.6 to 1.1 eV too narrow, and can close.", "With spin–orbit coupling a gap in r²SCAN+rVV10 is usually too narrow, so it needn't be nearer the real one than the gap without."], "caution": "The crystal's structure or ground state is in some doubt; see the notes after the results.", "values": {"host_band_gap_eV": 1.39, "stable_charges": [1, -1], "transition_levels": [{"charges": "+1/-1", "above_valence_band_eV": 0.7, "below_conduction_band_eV": 0.69}]}, "structure": {"cell": {"a": 5.998, "c": 11.964}, "sites": [["Cu", "4a", 0, 0, 0], ["Ga", "4b", 0, 0, 0.5], ["Te", "8d", 0.2383, 0.25, 0.125]], "relaxed_in": "r²SCAN+rVV10", "starting_structure": "a calculated one from the Materials Project"}, "ground_state": {"method": "r²SCAN+rVV10", "program": "our DFT code", "energy_above_hull_meV_per_atom": 0, "magnetic_order": "none"}, "notes_on_the_results": {"notes": ["VASP then ran HSE06 on five of the defect's structures and on the perfect cell, with the atoms held. Those are the states that were stable in r²SCAN or might become so, and the hybrid hasn't tested any other charge. The valence-band top is the perfect cell's highest level, moved by r²SCAN's step from its k-point to the true top, and the gap of 1.4 eV is HSE06's by our DFT code. These values leave out spin–orbit coupling, which narrows the ground state's gap by 0.19 eV.", "As the Fermi level rises through the gap, the defect's charge goes from +1 to −1. (+1/−1) lies 0.70 eV above the valence-band top and 0.69 eV below the conduction-band bottom. It takes more than one electron at once (negative U), and there the charge 0 lies 0.11 eV higher.", "Counting from the valence-band top, the study from r²SCAN+rVV10's energies, in the same gap, has (+1/−1) at 0.56 eV; (−1/−3) at 1.28 eV.", "At a charge of +1, it has 2 Ga at 2.00 to 2.03 Å, where Te had 2 Cu at 2.55 Å and 2 Ga at 2.64 Å (of which 2 Cu are now 3.80 to 3.84 Å away), and lies 1.1 Å off the site. At a charge of −1, it has 1 Ga at 1.92 Å and 1 Cu at 2.10 Å, where Te had 2 Cu at 2.55 Å and 2 Ga at 2.64 Å (of which 1 Cu is now 3.31 Å away and 1 Ga is now 3.19 Å away), and lies 1.1 Å off the site, and one Ga atom has moved 1.0 Å towards the defect's site.", "The remaining notes are on the crystal's structure and ground state.", "Learned potentials relaxed some other structures of this formula and put them higher, and DFT didn't calculate them, so one may still be lower."]}, "run_times": {"this_property": ["Our DFT code, r²SCAN single point, 2 runs (8 atoms): 7 s (75 k-points) and 12 s (200 k-points) on 4 vCPUs (AMD EPYC).", "Our DFT code, r²SCAN single point with band energies, 3 runs (8 atoms): from 9 s (147 k-points, bands at 3 k-points) to 21 s (147 k-points, bands at 70 k-points) on 4 vCPUs (AMD EPYC), summing to 39 s.", "Our DFT code, HSE06 single point with band energies (8 atoms, 75 k-points, bands at 2 k-points): 49 s on 16 vCPUs (AMD EPYC).", "Our DFT code, r²SCAN DFPT Γ-point phonons, permittivity and Born charges with their ground state (8 atoms, 147 k-points, further k-points of its own for the field's response): 54 s on 16 vCPUs (AMD EPYC).", "pydefect, finite-size charge corrections, 23 runs: 2 to 3 s each on 4 vCPUs, summing to 58 s.", "Its runs, timed or not, include those on the perfect crystal, and the semilocal search for the defect's structures."]}}